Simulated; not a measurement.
{"material": "amorphous Si₆₈Ge₃₂ oxide", "family": "silicate glasses and oxynitrides", "design": {"base": "Si", "second": "Ge", "second_percent": 32, "third": null, "third_percent": 0, "fourth": null, "fourth_percent": 0, "nitrogen": 0}, "nominal_atomic_percent": {"Ge": 10.67, "O": 66.67, "Si": 22.67}, "method": "One cell of this glass, which learned potentials quenched from the melt and DFT then relaxed. One cell's values scatter about the glass's. Springs kept the hot anions from pairing. So fast a quench leaves more disorder than a real glass has, and the composition may really crystallise or unmix. VASP then calculated the cells in r²SCAN+rVV10 at one k-point, without spin. A cell counts as relaxed if no force is over 0.15 eV/Å. A learned potential proposes how the ions follow a strain or a field, and directions in which it slides are pinned. That can leave one cell's modulus a fifth too high. The moduli are Voigt's averages, an upper bound. Neighbours are counted within 1.32 times the cation's usual distance to its three nearest anions, and their means are over the cations. The mean bond length averages each kind of bond's median. The formation energy is from the elements' crystals and molecules, whose runs had their own cutoff and k-meshes, with no correction. The electrons' responses are plain r²SCAN's. The spectrum is of independent electrons on a finer mesh, with the empty bands raised by HSE06's shift. Tauc's line is fitted where α is 30,000 to 200,000 per cm, and no gap is given where it ends well below the cells' lowest transitions. The index is at 633 nm, from ε∞ in a finite field, with that spectrum's dispersion.", "check_against_measurements": {"summary": "Against measurements on dense films and bulk glasses of oxides and oxynitrides, this method's mean error, and its root-mean-square error in a change, were: density 1% low and 5% (45 cases); Young's modulus 18% low and 21% (29 cases); index 1% high and 3% (34 cases); dielectric constant κ 3% low and 37% (76 cases); Tauc gap 13% low and 23% (31 cases, and 1 with no value). Over amorphous materials of all sorts, they were 1% high and 2% for 50 bond lengths, and 1% high and 13% for 53 coordination numbers. No formation energy or thermal conductivity was compared.", "properties": {"density": {"bar": "met", "least_change_taken_as_resolved": "12%"}, "Young's modulus": {"bar": "missed, with an error in a change of 21% (23% among films), against a bar of 11% and 64% for predicting no change", "least_change_taken_as_resolved": "26%"}, "refractive index": {"bar": "missed, with an error in a change of 4.1% among films, against a bar of 3.5% and 19% for predicting no change", "least_change_taken_as_resolved": "7%"}, "dielectric constant κ": {"bar": "missed, with an error in a change of 37% (45% among films), against a bar of 15% and 90% for predicting no change", "least_change_taken_as_resolved": "45%"}, "Tauc gap": {"bar": "missed, with an error in a change of 23%, against a bar of 9% and 39% for predicting no change", "least_change_taken_as_resolved": "26%"}, "mean bond length": {"bar": "missed, with an error in a change of 2.7% among films, against a bar of 2% and 22% for predicting no change", "least_change_taken_as_resolved": "4%"}, "mean coordination number": {"bar": "missed, with an error in a change of 13% (15% among films), against a bar of 10% and 69% for predicting no change", "least_change_taken_as_resolved": "17%"}}}, "atoms_in_the_cell": {"Ge": 11, "O": 68, "Si": 23}, "density_g_per_cm3": 2.685, "youngs_modulus_gpa": 63.449, "mean_coordination": 4.059, "mean_bond_length_angstrom": 1.661, "formation_energy_ev_per_atom": -2.582, "static_dielectric_constant": 4.341, "refractive_index": 1.511, "tauc_gap_ev": 6.039, "bulk_modulus_gpa": 36.698, "shear_modulus_gpa": 26.179, "electronic_dielectric_constant": 2.255, "hse06_gap_between_levels_at_gamma_ev": 5.982, "failures": [], "structure_from_the_learned_potential": {"cubic_cell_side_angstrom": 11.625, "positions_angstrom": {"Ge": [[4.081, 9.024, 6.033], [2.517, 3.538, 8.377], [10.931, 3.483, 3.405], [1.738, 7.72, 5.36], [8.777, 3.386, 5.583], [2.408, 11.067, 10.886], [6.106, 6.811, 6.675], [3.475, 5.37, 6.518], [8.819, 8.038, 3.9], [7.616, 2.711, 8.43], [9.257, 5.176, 1.155]], "O": [[0.222, 10.869, 2.611], [7.676, 8.978, 4.807], [1.349, 6.706, 4.013], [5.112, 9.558, 0.999], [2.302, 5.186, 7.825], [6.028, 4.979, 2.851], [0.851, 10.783, 0.022], [7.628, 6.71, 7.47], [10.006, 7.566, 5.075], [1.418, 11.366, 7.015], [9.401, 10.702, 9.709], [1.973, 1.087, 2.875], [0.676, 3.235, 10.782], [10.195, 6.606, 1.351], [0.865, 4.238, 3.261], [6.797, 1.68, 3.235], [3.215, 9.52, 10.864], [3.147, 3.349, 9.993], [7.89, 3.79, 9.77], [5.468, 8.376, 6.964], [10.433, 3.598, 5.094], [8.021, 8.47, 9.524], [0.508, 7.542, 6.569], [10.845, 1.293, 9.698], [7.505, 10.064, 11.612], [7.56, 5.381, 0.771], [9.839, 8.121, 7.696], [9.246, 6.13, 9.389], [11.09, 1.838, 2.854], [2.49, 9.253, 5.104], [2.489, 2.909, 0.996], [10.46, 3.805, 8.968], [7.685, 4.41, 4.741], [0.163, 0.493, 4.939], [5.011, 9.488, 4.576], [3.083, 5.452, 2.488], [5.61, 2.071, 5.603], [3.184, 0.507, 0.41], [9.737, 8.778, 11.48], [11.064, 9.808, 5.954], [9.592, 4.121, 2.492], [3.709, 3.214, 7.104], [2.307, 5.257, 11.603], [5.106, 5.442, 7.163], [6.123, 6.545, 4.948], [8.103, 6.572, 3.267], [3.512, 9.856, 7.495], [9.881, 4.452, 11.344], [8.277, 1.737, 5.355], [1.054, 2.608, 8.253], [4.391, 1.745, 2.351], [3.267, 7.136, 6.11], [8.381, 3.73, 7.228], [3.569, 7.428, 0.813], [4.884, 5.2, 0.542], [2.527, 9.66, 1.764], [6.216, 0.424, 0.959], [6.859, 10.198, 2.691], [3.968, 0.717, 7.223], [2.521, 0.072, 9.294], [6.322, 3.044, 1.042], [2.874, 4.72, 4.998], [8.378, 1.172, 8.639], [5.937, 2.305, 8.21], [6.689, 11.374, 5.064], [0.198, 8.579, 1.384], [9.454, 8.859, 2.512], [10.469, 0.194, 7.383]], "Si": [[0.469, 0.661, 3.353], [4.86, 2.037, 7.031], [8.662, 7.364, 8.524], [2.845, 11.289, 7.747], [10.265, 8.202, 1.258], [3.629, 9.019, 0.734], [5.933, 1.719, 1.878], [2.958, 1.516, 1.661], [3.456, 5.846, 0.969], [11.555, 2.718, 9.44], [11.595, 11.294, 6.328], [2.15, 3.683, 11.259], [10.703, 8.282, 6.352], [2.043, 5.26, 3.699], [6.206, 4.642, 1.276], [0.956, 9.99, 1.465], [6.817, 1.319, 4.798], [8.643, 9.548, 10.576], [9.326, 4.584, 9.838], [9.78, 0.396, 8.848], [6.516, 9.985, 4.267], [6.438, 10.455, 1.143], [6.99, 5.613, 3.97]]}}, "structure_relaxed_by_dft": {"cubic_cell_side_angstrom": 11.613, "positions_angstrom": {"Ge": [[4.076, 9.008, 6.041], [2.511, 3.541, 8.364], [10.914, 3.487, 3.401], [1.737, 7.726, 5.339], [8.766, 3.393, 5.585], [2.403, 11.071, 10.882], [6.11, 6.808, 6.664], [3.477, 5.368, 6.507], [8.813, 8.018, 3.891], [7.598, 2.717, 8.427], [9.237, 5.171, 1.158]], "O": [[0.217, 10.856, 2.62], [7.681, 8.962, 4.812], [1.354, 6.719, 3.981], [5.109, 9.546, 0.995], [2.299, 5.193, 7.818], [6.016, 4.973, 2.837], [0.845, 10.786, 0.036], [7.635, 6.692, 7.456], [10.003, 7.541, 5.062], [1.407, 11.352, 7.015], [9.379, 10.686, 9.695], [1.964, 1.094, 2.879], [0.682, 3.214, 10.769], [10.193, 6.592, 1.347], [0.856, 4.245, 3.243], [6.813, 1.69, 3.232], [3.205, 9.52, 10.854], [3.15, 3.343, 9.979], [7.877, 3.79, 9.773], [5.472, 8.371, 6.974], [10.422, 3.619, 5.094], [8.014, 8.448, 9.517], [0.515, 7.517, 6.556], [10.833, 1.277, 9.689], [7.501, 10.041, 11.603], [7.543, 5.386, 0.758], [9.841, 8.1, 7.69], [9.244, 6.118, 9.392], [11.067, 1.839, 2.854], [2.483, 9.265, 5.099], [2.5, 2.92, 1.003], [10.447, 3.788, 8.964], [7.646, 4.398, 4.75], [0.155, 0.498, 4.94], [5.01, 9.464, 4.579], [3.085, 5.438, 2.474], [5.61, 2.069, 5.592], [3.182, 0.522, 0.418], [9.741, 8.771, 11.464], [11.055, 9.786, 5.941], [9.559, 4.113, 2.5], [3.702, 3.222, 7.083], [2.291, 5.258, 11.579], [5.115, 5.427, 7.14], [6.113, 6.554, 4.931], [8.101, 6.549, 3.256], [3.505, 9.849, 7.499], [9.873, 4.432, 11.345], [8.281, 1.735, 5.362], [1.053, 2.596, 8.234], [4.396, 1.74, 2.369], [3.266, 7.14, 6.097], [8.375, 3.738, 7.231], [3.561, 7.426, 0.816], [4.87, 5.194, 0.52], [2.529, 9.667, 1.768], [6.213, 0.416, 0.975], [6.859, 10.159, 2.69], [3.953, 0.727, 7.218], [2.508, 0.088, 9.29], [6.309, 3.041, 1.034], [2.86, 4.725, 4.986], [8.364, 1.177, 8.626], [5.92, 2.311, 8.2], [6.686, 11.359, 5.052], [0.212, 8.564, 1.386], [9.448, 8.846, 2.505], [10.448, 0.183, 7.374]], "Si": [[0.462, 0.664, 3.356], [4.85, 2.04, 7.014], [8.662, 7.347, 8.516], [2.836, 11.284, 7.744], [10.266, 8.189, 1.253], [3.624, 9.015, 0.734], [5.936, 1.72, 1.883], [2.961, 1.526, 1.676], [3.444, 5.843, 0.955], [11.545, 2.7, 9.428], [11.577, 11.276, 6.321], [2.152, 3.677, 11.246], [10.699, 8.259, 6.342], [2.038, 5.264, 3.68], [6.19, 4.64, 1.26], [0.954, 9.984, 1.473], [6.822, 1.317, 4.794], [8.636, 9.529, 10.564], [9.32, 4.572, 9.837], [9.76, 0.392, 8.836], [6.514, 9.962, 4.267], [6.438, 10.436, 1.146], [6.972, 5.604, 3.961]]}}, "run_times": ["melt and quench on the learned potential PET-MAD-S 1.6 (with VASP's single points, to correct its pressure), 5 runs (102 atoms): 5,595 to 11,861 s each on 4 vCPUs (AMD EPYC).", "r²SCAN+rVV10 relaxation in VASP, 6 runs (99 to 102 atoms): 552 to 1,720 s each on 16 vCPUs (AMD EPYC, Intel Xeon).", "r²SCAN response to a field in VASP, 4 runs (99 to 102 atoms): 1,088 to 2,840 s each on 16 vCPUs (AMD EPYC, Intel Xeon).", "r²SCAN response to a field in VASP (again, by damped steps, as the Born charges had missed their sum rule), 3 runs (99 to 102 atoms): 1,404 to 6,089 s each on 16 vCPUs (AMD EPYC, Intel Xeon).", "r²SCAN+rVV10 force constants in VASP, 4 runs (99 to 102 atoms): 1,093 to 2,295 s each on 16 vCPUs (AMD EPYC, Intel Xeon).", "r²SCAN+rVV10 elastic constants in VASP, 6 runs (99 to 102 atoms): 1,538 to 4,290 s each on 16 vCPUs (AMD EPYC, Intel Xeon).", "HSE06 levels in VASP, 4 runs (99 to 102 atoms): 251 to 261 s each on 16 vCPUs (AMD EPYC).", "r²SCAN optical spectrum in VASP, 4 runs (99 to 102 atoms): 524 to 678 s each on 16 vCPUs (AMD EPYC, Intel Xeon).", "melt and quench on the learned potential PET-MAD-S 1.6 (99 atoms): 3,506 s on 4 vCPUs (Intel Xeon)."]}